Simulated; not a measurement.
{"step": "CH3CH(CH3)NCH* → CH3C(CH3)NCH* + H*", "face": "CoSi₂(111)", "about": "Part of a network of reactions for the thermal atomic layer deposition of CoSi2 on itself. The slab was cut from the crystal at rev-vdW-DF2's lattice (a = 5.349 Å), and is 10.7 Å thick, with its lowest 50% of atoms held and Si outermost. In rev-vdW-DF2 it had the lowest surface energy of 18 endings of 9 low-index faces that aren't polar, each in its smallest cell, at chemical potentials midway between those of the film's equilibria with its two neighbouring solids. In rev-vdW-DF2's tests of this slab with Cl, CO and an adatom, a finer k-mesh than the energies' moved an energy of adsorption by up to 0.02 eV (1.6%), a wider cell (where the site was the same) by 0.01 eV (1.2%), and more held layers by 0.09 eV (7.5%), where the percentages are of those energies' mean size.", "method": "Plane-wave PAW DFT in our DFT code. rev-vdW-DF2 made the structures and vibrations, from starts that learned potentials proposed, and r²SCAN+rVV10, optB88-vdW and RPBE are single points on those structures. optB88-vdW is close kin to rev-vdW-DF2, so their agreement shows little, and RPBE has no dispersion, so it binds large fragments too weakly. A star marks what is adsorbed. Each fragment is alone in its cell on a clean face, where a film that grows is crowded and rough. Energies are electronic, with no zero-point energy unless they say so. The slab is Co36Si72, with its lowest 54 atoms held, in a cell of 1.12 nm² by 30 Å, with a dipole correction. Its k-mesh is 2×2 shifted for structures and 3×3 shifted for energies, which are extrapolated from a Gaussian smearing of 0.2 eV. Each energy had a search for lower electronic states. rev-vdW-DF2's also tested for a magnet, and the other methods have spin only where it found one. Wavenumbers are with the slab held still, so by the reduced mass the stretch of a bond to one of its atoms is too low, by up to about half where that atom is much the lighter. Reactants and products are each at their lowest found, and apart, from runs that aren't among those timed here. Atoms count as bonded within 1.22 times the sum of their covalent radii plus 0.1 Å, and hollows of different stacking aren't told apart.", "search": "The learned potential PET-MAD began 18 scans and 40 guesses with the bonds half made, and refined the lowest, which it also tried at 24 other places. Another learned potential climbed from 32 copies of the lowest tops. DFT tried 3 of the lowest paths, and a lower one may exist. Moves between sites and conformers are taken to be faster than the step. One calculator jumped between all these structures, which is the likely cause of any warning on its trajectory's energy.", "known_errors": ["Against 15 barriers of small molecules on Ru, Rh, Ir and NiAl, derived from measurements (three are those of functionals that match molecular beams, one of them RPBE), the mean absolute error was 0.41 eV (46% of the mean size) in rev-vdW-DF2, 0.50 (55%) in r²SCAN+rVV10, 0.35 (39%) in optB88-vdW and 0.16 (18%) in RPBE. On average rev-vdW-DF2 put the 7 from the gas 0.56 eV (77%) too low, the 5 splittings on the surface 0.29 eV (31%) too low and the 3 recombinations 0.28 eV (22%) too high. In rev-vdW-DF2, 29 differences between them of over 0.2 eV (0.87 on average) were 58% off, and 86% had the right sign. So rev-vdW-DF2 missed our pass mark (0.2 eV and 25%, with differences under 50% off and 85% right in sign). RPBE met it. Trends between faces are barely tested. No measured case had a halogen, a precursor or a large ligand, or was on Mo or a silicide.", "A random 162 steps were searched again on PET-MAD alone, about three times as hard and from another seed. In rev-vdW-DF2 its top was over 0.1 eV lower (about 14% of a typical barrier) in 24, and that much higher in 11. Only 10 of the lower ones were converged saddles that lead to the products, and those were at most 0.5 eV lower.", "As a test of the program alone, VASP made r²SCAN+rVV10 single points on the same structures for 1099 steps of smaller fragments without spin. Its barriers differed from our DFT code's by a mean 0.004 eV (0.6% of their mean size), and by at most 0.03."], "outcome": "The top is a saddle that was converged on DFT's forces, with a negative curvature along its mode. DFT relaxations from its two sides gave the structures before and after it. Those could stop at 0.05 eV/Å, so either may be a shelf and no true minimum.", "top_above_the_reactants_eV": {"rev-vdW-DF2": 1.07, "r²SCAN+rVV10": 1.2, "optB88-vdW": 1.09, "RPBE": 1.27, "range": "0.20 eV, 17% of their mean size (0.13 eV without RPBE)"}, "reaction_energy_eV": {"rev-vdW-DF2": 0.35, "r²SCAN+rVV10": 0.32, "optB88-vdW": 0.39, "RPBE": 0.35, "range": "0.07 eV, 20% of their mean size (0.07 eV without RPBE)", "signs": "agree"}, "rates": {"about": "By transition-state theory, at kT/h over the highest in free energy of the top and the two sides, with no tunnelling, diffusion or count of equivalent paths. Where two fragments meet, a constant is per site, and is to be multiplied by both coverages. The adsorbate's atoms vibrate harmonically on a rigid slab, with imaginary modes and those under 50 cm⁻¹ raised to that, which understates the entropy of what is loosely bound.", "°C": [200, 300, 400], "forward": {"rev-vdW-DF2_zero_point_change_to_the_top_eV": -0.2, "rev-vdW-DF2_prefactor_over_the_top_at_300_°C_per_s": "1.9e+12", "log10_rate_constant_per_s": {"rev-vdW-DF2": [2.9, 4.6, 5.8], "r²SCAN+rVV10": [1.5, 3.5, 4.8], "optB88-vdW": [2.7, 4.4, 5.7], "RPBE": [0.8, 2.9, 4.3], "range": [2.1, 1.7, 1.5], "range_without_RPBE": [1.4, 1.1, 1.0]}}, "backward": {"rev-vdW-DF2_zero_point_change_to_the_top_eV": -0.04, "rev-vdW-DF2_prefactor_over_the_top_at_300_°C_per_s": "9.4e+11", "log10_rate_constant_per_s": {"rev-vdW-DF2": [4.7, 6.0, 6.9], "r²SCAN+rVV10": [3.0, 4.6, 5.7], "optB88-vdW": [4.9, 6.2, 7.0], "RPBE": [2.6, 4.3, 5.4], "range": [2.3, 1.9, 1.6], "range_without_RPBE": [1.9, 1.6, 1.3]}}}, "in_rev-vdW-DF2": {"apart": {"CH3CH(CH3)NCH*": "C to 1 Co; N to 1 Si", "CH3C(CH3)NCH*": "C to 1 Co and 1 Si; N to 1 Si", "H*": "H to 1 Co and 1 Si"}, "along_the_path": {"before": {"eV_against_the_top_on_the_structures_mesh": -0.99, "parting_C4–H5_Å": 1.11, "bonded": "C to 1 Co; N to 1 Si"}, "top": {"eV_against_the_top_on_the_structures_mesh": 0.0, "parting_C4–H5_Å": 1.61, "bonded": "C to 1 Co and 1 Si; N to 1 Si; H to 1 Si"}, "after": {"eV_against_the_top_on_the_structures_mesh": -0.39, "parting_C4–H5_Å": 3.23, "bonded": "C to 1 Co and 1 Si; N to 1 Si; H to 1 Si"}}, "at_the_top": {"bonds_to_the_slab_Å": {"C1–Si(s)": [1.92], "C1–Co(s)": [2.01], "N3–Si(s)": [1.87], "H5–Si(s)": [1.65]}, "own_bonds_Å": {"C1–N3": 1.45, "N3–C4": 1.35, "C4–C6": 1.5, "C4–C10": 1.5}, "bader_charge_e": -1.51, "bader_charges_e": {"C1": -0.47, "N3": -1.36, "C4": 0.48, "C6": 0.02, "C10": 0.03}, "work_function_eV": {"clean": 5.15, "with_it": 4.18}, "d_band_centre_of_the_bonded_atoms_when_clean_eV": -1.26, "largest_move_of_a_slab_atom_Å": 0.19, "wavenumbers_cm-1": "747i 92 124 138 183 196 207 264 302 423 427 549 605 622 742 771 838 917 945 982 1013 1095 1181 1242 1251 1344 1356 1394 1412 1417 1435 1459 2923 2926 2932 2979 3000 3027 3041", "structure_Å": "C1 0.00 0.00 1.19; H2 -0.29 0.70 1.99; N3 1.08 -0.87 1.58; C4 0.97 -1.89 2.47; H5 0.59 -3.15 1.55; C6 2.26 -2.44 3.00; H7 2.65 -1.77 3.79; H8 3.02 -2.52 2.21; H9 2.11 -3.44 3.44; C10 -0.24 -1.93 3.36; H11 -0.27 -2.88 3.91; H12 -0.17 -1.11 4.11; H13 -1.17 -1.79 2.80; Co(s) 0.47 0.63 -0.67; Si(s) -1.44 -0.58 0.07; Si(s) 2.25 -0.67 0.13; Si(s) 0.47 -3.80 0.03"}}, "run_times": ["a search for a fragment's poses with the learned potential PET-MAD (121 atoms): 995 s on 16 vCPUs (AMD EPYC).", "a search for a step's saddles with the learned potential PET-MAD (121 atoms): 1,267 s on 16 vCPUs (AMD EPYC).", "rev-vdW-DF2 search for a saddle and its ends in our DFT code, with the learned potential PET-MAD choosing the steps (121 atoms): 1,948 s on 16 vCPUs (AMD EPYC).", "rev-vdW-DF2 relaxation of a slab in our DFT code (108 atoms): 32 s on 16 vCPUs (AMD EPYC).", "rev-vdW-DF2 single point on a slab in our DFT code, with a search for lower electronic states, 3 runs (108 to 121 atoms): 27 to 508 s each on 16 vCPUs (AMD EPYC).", "r²SCAN+rVV10 single point on a slab in our DFT code, with a search for lower electronic states, 2 runs (108 to 121 atoms): 159 to 173 s each on 16 vCPUs (AMD EPYC).", "optB88-vdW single point on a slab in our DFT code, with a search for lower electronic states, 2 runs (108 to 121 atoms): 43 to 76 s each on 16 vCPUs (AMD EPYC).", "RPBE single point on a slab in our DFT code, with a search for lower electronic states, 2 runs (108 to 121 atoms): 38 to 44 s each on 16 vCPUs (AMD EPYC).", "searches for saddles and their ends with a learned potential, and not DFT (121 atoms): 8 s on one shared H100.", "rev-vdW-DF2 force constants of an adsorbate by finite differences in our DFT code, 3 runs (121 atoms): 550 to 753 s each on 16 vCPUs (AMD EPYC)."]}